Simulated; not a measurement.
{"formula": "CaLa3Sb4", "space_group": "Pm-3m", "property": "Bader charges", "method": {"name": "r²SCAN+rVV10, with Bader's analysis of the density", "program": "our DFT code", "known_error": "In our tests on over 100 crystals, our DFT code's and VASP's mean charges of an element differed by 0.01 e in the median, and by about 0.3 e at most, in perchlorates, where our DFT code's match a calculation with all the electrons."}, "notes": ["A Bader charge is not an oxidation state: in a salt it's usually smaller, and in an alloy it also counts how the atoms share the space.", "Our own script averages the atoms' charges, and gives any maximum of the density on a bond between two like atoms of a non-metal or metalloid to those atoms.", "Electrons between the atoms, as in an electride, count as an atom's unless the density has a maximum there.", "The values leave out spin–orbit coupling."], "values": {"mean_charges_e": {"Ca": 1.42, "La": 1.59, "Sb": -1.55}, "mean_basin_volumes_Å3": {"Ca": 15.5, "La": 24.4, "Sb": 46.4}}, "structure": {"cell": {"a": 6.499}, "sites": [["Ca", "1a", 0, 0, 0], ["La", "3c", 0, 0.5, 0.5], ["Sb", "1b", 0.5, 0.5, 0.5], ["Sb", "3d", 0.5, 0, 0]], "relaxed_in": "r²SCAN+rVV10", "starting_structure": "a calculated one from the Alexandria database"}, "ground_state": {"method": "r²SCAN+rVV10", "program": "our DFT code", "energy_above_hull_meV_per_atom": 74, "magnetic_order": "none"}, "run_times": {"this_property": ["Our DFT code, r²SCAN+rVV10 single point with Bader charges (8 atoms, 500 k-points): 16 s on 4 vCPUs (Intel Xeon)."]}}